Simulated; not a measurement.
{"guest": "Ni", "face": "Rh(110)", "about": "Ni in place of Rh, from the face inwards. That bears on whether it gathers at the face of a growing film of Rh, or is buried in it.", "method": "Plane-wave PAW DFT in VASP 6.6.1, with its usual datasets at 450 eV. rev-vdW-DF2 made the structures, from the proposals of the learned potential PET-MAD. RPBE, BEEF-vdW and r²SCAN+rVV10 are single points on those, with all lengths scaled to each one's own lattice. The face is an ideal one, in a small cell with no other defect, and energies are electronic unless they say otherwise. The slab is Rh48, 9.3 Å thick with its lowest 12 atoms held, in a cell of 0.61 nm² by 22.9 Å. Its k-mesh is 3×3 for structures and 4×4 shifted for energies, which are extrapolated from a Gaussian smearing of 0.2 eV, and have a dipole correction. The slab's runs have no spin, and each state was tested for a magnet from one start in rev-vdW-DF2. Against rev-vdW-DF2's, lengths are +1.2% in RPBE, +1.2% in BEEF-vdW, -0.3% in r²SCAN+rVV10. The guest is counted from ferromagnetic solid Ni, and the atom that it replaces from solid Rh.", "search": "One Rh atom was replaced in each of 4 of its planes. At each site, PET-MAD relaxed 32 starts up to 1.5 Å off the site, and DFT the lowest one or two that stayed within 2.4 Å of it and left the other atoms on theirs. Any structure in which whole planes of the film had slid was set aside, even if lower, since these values are for the unfaulted film. The guest may be lower between the atoms, on top of the face, or where a neighbour has filled the site, none of which is sought here, and nor is any barrier.", "known_errors": ["Our check against measurements, mostly quoted ones, had only lone atoms in pure metals, with no halogen and only two on a lattice site. It added the interstitials' zero-point energies. For the deepest H's energy against the enthalpy of solution in the bulk, in 14 cases (H), rev-vdW-DF2 was off by a mean 0.11 eV (24% of their mean size), and by 21% in the changes between them, which met our mark. The first figure is 42% in RPBE, 52% in BEEF-vdW and 23% in r²SCAN+rVV10. For the face's state against the deepest, beside the enthalpy of segregation, in 15 cases (C, S, Si and H), rev-vdW-DF2 was off by a mean 0.29 eV (23% of their mean size), and by 56% in the changes between them, which missed our mark. The first figure is 25% in RPBE, 25% in BEEF-vdW and 30% in r²SCAN+rVV10. Those on a lattice site were off by 0.70 eV (50%) and 0.75 eV (79%), against measurements that we had marked beforehand as weak.", "In random samples, the differences between a case's states and tops moved by a mean 0.01 eV (1% of their mean size) and at most 0.10 eV, in 174 cases, with two more k-points each way in rev-vdW-DF2. Lone atoms' formation energies then moved by a mean 0.01 eV (1% of their mean size) and at most 0.14 eV, in 171 cases. The Bader charges' grid wasn't tested.", "Our DFT code, a second code with its own datasets, differed on the energies between states and tops by a mean 0.02 eV (1% of their mean size) and at most 0.14 eV, in 122 cases, and in r²SCAN+rVV10 by a mean 0.02 eV (1% of their mean size) and at most 0.15 eV, in 122 cases. It didn't repeat the formation energies.", "On lattice sites, a larger slab moved those differences in rev-vdW-DF2 by a mean 0.11 eV (13% of their mean size) and at most 0.53 eV, in 18 cases, and the formation energies by a mean 0.09 eV (5% of their mean size) and at most 0.59 eV, in 20 cases.", "Between the atoms, a larger slab moved those differences in rev-vdW-DF2 by a mean 0.08 eV (4% of their mean size) and at most 0.37 eV, in 9 cases, and the formation energies by a mean 0.05 eV (4% of their mean size) and at most 0.20 eV, in 9 cases.", "With three times the starts, on the same potential, 1 of 119 states and 1 of 15 tops were new or over 0.05 eV lower."], "sites": [{"site_under_the_outermost_atoms_Å": 0.0, "the_guest_lies": "in the site", "formation_energy_eV": {"rev-vdW-DF2": -0.11, "RPBE": -0.07, "BEEF-vdW": -0.07, "r²SCAN+rVV10": -0.02, "range": "0.09 eV, of values near zero", "signs": "too near zero to tell"}, "energy_over_that_at_5.2_Å_eV": {"rev-vdW-DF2": -0.26, "RPBE": -0.19, "BEEF-vdW": -0.21, "r²SCAN+rVV10": -0.22, "range": "0.07 eV, 32% of their mean size", "signs": "agree"}, "in_rev-vdW-DF2": {"move_off_the_site_Å": 0.11, "height_over_the_clean_face's_outermost_atoms_Å": -0.11, "nearest_neighbours_Å": {"Rh": [2.49, 2.56, 2.56, 2.56, 2.56, 2.69, 2.69]}, "bader_charge_e": 0.13, "largest_move_of_a_film_atom_Å": 0.02, "it_and_its_neighbours_Å": "Ni 0.00 0.00 -0.11; Rh 0.00 0.00 -2.60; Rh -2.23 0.62 -1.20; Rh 2.23 -0.63 -1.20; Rh 1.34 1.89 -1.20; Rh -1.34 -1.89 -1.20; Rh -0.90 2.53 -0.01; Rh 0.90 -2.53 -0.01"}}, {"site_under_the_outermost_atoms_Å": 1.2, "the_guest_lies": "in the site", "formation_energy_eV": {"rev-vdW-DF2": 0.16, "RPBE": 0.14, "BEEF-vdW": 0.14, "r²SCAN+rVV10": 0.22, "range": "0.08 eV, 48% of their mean size", "signs": "agree"}, "energy_over_that_at_5.2_Å_eV": {"rev-vdW-DF2": 0.01, "RPBE": 0.02, "BEEF-vdW": 0.0, "r²SCAN+rVV10": 0.01, "range": "0.02 eV, of values near zero", "signs": "too near zero to tell"}, "in_rev-vdW-DF2": {"move_off_the_site_Å": 0.07, "height_over_the_clean_face's_outermost_atoms_Å": -1.28, "nearest_neighbours_Å": {"Rh": [2.6, 2.6, 2.6, 2.6, 2.67, 2.67, 2.67, 2.67, 2.67, 2.69, 2.69]}, "bader_charge_e": 0.17, "largest_move_of_a_film_atom_Å": 0.06, "it_and_its_neighbours_Å": "Ni 0.00 0.00 -1.28; Rh 1.31 1.86 -0.02; Rh -1.31 -1.86 -0.02; Rh -2.19 0.62 -0.02; Rh 2.19 -0.62 -0.02; Rh 0.00 0.00 -3.94; Rh -2.23 0.63 -2.59; Rh 2.24 -0.63 -2.59; Rh -1.34 -1.90 -2.59; Rh 1.34 1.90 -2.59; Rh 0.90 -2.53 -1.22; Rh -0.90 2.53 -1.22"}}, {"site_under_the_outermost_atoms_Å": 4.0, "the_guest_lies": "in the site", "formation_energy_eV": {"rev-vdW-DF2": 0.17, "RPBE": 0.13, "BEEF-vdW": 0.15, "r²SCAN+rVV10": 0.22, "range": "0.09 eV, 54% of their mean size", "signs": "agree"}, "energy_over_that_at_5.2_Å_eV": {"rev-vdW-DF2": 0.01, "RPBE": 0.01, "BEEF-vdW": 0.01, "r²SCAN+rVV10": 0.02, "range": "0.01 eV, of values near zero", "signs": "too near zero to tell"}, "in_rev-vdW-DF2": {"move_off_the_site_Å": 0.01, "height_over_the_clean_face's_outermost_atoms_Å": -3.96, "nearest_neighbours_Å": {"Rh": [2.64, 2.64, 2.64, 2.64, 2.67, 2.68, 2.69, 2.69, 2.69, 2.69, 2.69, 2.71]}, "bader_charge_e": 0.19, "largest_move_of_a_film_atom_Å": 0.05, "it_and_its_neighbours_Å": "Ni 0.00 0.00 -3.96; Rh -2.22 0.63 -5.23; Rh 1.33 1.89 -5.23; Rh 2.22 -0.63 -5.23; Rh -1.33 -1.89 -5.23; Rh 0.00 0.00 -6.63; Rh -0.90 2.53 -3.96; Rh 0.90 -2.53 -3.96; Rh -1.34 -1.89 -2.61; Rh 1.34 1.89 -2.61; Rh 2.23 -0.63 -2.61; Rh -2.23 0.63 -2.61; Rh 0.00 0.00 -1.25"}}, {"site_under_the_outermost_atoms_Å": 5.2, "the_guest_lies": "in the site", "formation_energy_eV": {"rev-vdW-DF2": 0.15, "RPBE": 0.12, "BEEF-vdW": 0.14, "r²SCAN+rVV10": 0.21, "range": "0.09 eV, 58% of their mean size", "signs": "agree"}, "in_rev-vdW-DF2": {"move_off_the_site_Å": 0.02, "height_over_the_clean_face's_outermost_atoms_Å": -5.24, "nearest_neighbours_Å": {"Rh": [2.62, 2.64, 2.64, 2.64, 2.64, 2.67, 2.68, 2.68, 2.7, 2.7, 2.7, 2.7]}, "bader_charge_e": 0.18, "largest_move_of_a_film_atom_Å": 0.04, "it_and_its_neighbours_Å": "Ni 0.00 0.00 -5.24; Rh 0.00 0.00 -2.62; Rh 1.33 1.89 -3.98; Rh -1.34 -1.89 -3.98; Rh 2.22 -0.63 -3.97; Rh -2.22 0.63 -3.97; Rh 0.00 0.00 -7.92; Rh 0.89 -2.53 -5.24; Rh -0.89 2.53 -5.24; Rh -1.34 -1.89 -6.63; Rh 1.34 1.89 -6.63; Rh 2.23 -0.63 -6.63; Rh -2.23 0.63 -6.63"}}], "run_times": ["rev-vdW-DF2 single points on a crystal at several volumes in VASP, 2 runs (1 atoms): 356 to 361 s each on 16 vCPUs (AMD EPYC).", "RPBE single points on a crystal at several volumes in VASP, 2 runs (1 atoms): 28 to 41 s each on 16 vCPUs (AMD EPYC, Intel Xeon).", "BEEF-vdW single points on a crystal at several volumes in VASP, 2 runs (1 atoms): 242 to 380 s each on 16 vCPUs (AMD EPYC, Intel Xeon).", "r²SCAN+rVV10 single points on a crystal at several volumes in VASP, 2 runs (1 atoms): 82 to 106 s each on 16 vCPUs (AMD EPYC).", "a search with the learned potential PET-MAD, 5 runs (48 atoms): 36 to 74 s each on 16 vCPUs (AMD EPYC).", "rev-vdW-DF2 relaxation of a slab in VASP, with the learned potential PET-MAD choosing the steps, 6 runs (48 atoms): 462 to 1,099 s each on 16 vCPUs (AMD EPYC, Intel Xeon).", "rev-vdW-DF2 single point on a slab in VASP, with Bader's charges by critic2, 5 runs (48 atoms): 733 to 1,170 s each on 16 vCPUs (AMD EPYC, Intel Xeon).", "RPBE, BEEF-vdW and r²SCAN+rVV10 single points on a slab in VASP, 5 runs (48 atoms): 1,880 to 4,185 s each on 16 vCPUs (AMD EPYC, Intel Xeon).", "rev-vdW-DF2 test for spin in VASP, 5 runs (48 atoms): 1,795 to 13,664 s each on 16 vCPUs (AMD EPYC, Intel Xeon)."]}